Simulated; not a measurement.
{"title": "Dissociative adsorption, on bare Si(100), with buckled dimers (p(2×2)): Si₂Cl₆ dissociates at its bond to SiCl₃", "sort": "dissociative adsorption", "process": "Steps of this sort occur in chemical vapour and atomic layer deposition. These molecules and this surface are one of many combinations that were calculated for comparison, and need not be a working process.", "equation": "Si₂Cl₆ → SiCl₃* + SiCl₃*", "notation": "A star marks what is bound to the surface. SiCl₃ is trichlorosilyl.", "surface": "bare Si(100), with buckled dimers (p(2×2))", "molecules": ["Si₂Cl₆, hexachlorodisilane (HCDS)"], "series": [{"series": "on several surfaces: Si₂Cl₆ dissociates at its bond to SiCl₃", "what_changes": "the surface", "here": "bare Si(100), with buckled dimers (p(2×2))"}], "method": {"slab": "The slab was cut from the bulk crystal, with 7 atomic layers and an H-capped back. The lowest 2 layers and their H are held. The cell has r²SCAN+rVV10's own lattice constants. The p(2×2) buckling stands in for the real face's closely related c(4×2). For this record DFT relaxed all but the 32 held atoms of the slab's 72 (Si₅₆H₁₆), in a periodic cell of 10.87 by 10.87 Å at 90° (1.18 nm²) that is 25 Å high. Any DFT that went into making the slab beforehand, as for its lattice constants, was done in our DFT code, another plane-wave PAW code.", "dft": "Plane-wave PAW DFT in VASP 6.6.1, with a cutoff of 500 eV, a 2×2 mesh of k-points shifted from Γ by 0.5 and 0.5 of a step, Gaussian smearing of 0.01 eV and a dipole correction. Each gas is one molecule in a box, at the same cutoff. The PAW datasets are VASP's Cl_h, H_GW and Si, whose projectors are applied in real space on slabs. Structures were converged on r²SCAN+rVV10's own forces, to 0.03 eV/Å unless a doubt says otherwise, by our optimiser, in which a learned potential only chooses the next point. Each energy is then a single point from a fresh start, with its total moment held at a whole number. Where a closed shell on a slab had orbitals that polarise easily, or a narrow gap, a start with opposed moments was tried too, and a triplet if that won, if the gap was narrow or, in r²SCAN+rVV10, if one atom had filled and empty levels close together. A molecule with a small gap was tried at other total moments. Other methods began from r²SCAN+rVV10's moments, and on a slab kept an open shell's total. The lowest state is given, and that search can miss a lower one. The values in HSE06-D3(BJ), rev-vdW-DF2 and RPBE are such single points on r²SCAN+rVV10's structures, and not those methods' own minima or saddles. RPBE has no dispersion term, so can put a state that dispersion binds, as it does a large adsorbed molecule, far too high. Short launches in RPBE start each run, seed its spins, and print the charges of r²SCAN+rVV10's orbitals, which they then hold still. Their energies and forces, of which VASP can warn, aren't used.", "search": "Paths were searched with the potential PET-MAD (PET-MAD-S 1.6, learned from r²SCAN without spin), with D3(BJ) added. From 4 choices of reacting atoms it relaxed 240 poses with the bonds half made, tried to climb from 35 of them to saddles, and drove the bonds from 78 other starts, and found 0 paths. The choices were of these sorts: with the molecule's Si brought to a Si atom bonded to three Si, and its Si to a Si atom bonded to three Si, across the bond between those; with the molecule's Si brought to a Si atom bonded to three Si, and its Si to a Si atom bonded to three Si. A second learned potential made 73 further searches for saddles and relaxed 200 poses of the adsorbed gas. A path, or another reaction altogether, may exist.", "zero_point_terms": "They are harmonic, from the vibrations of 14 atoms at and around the reacting bonds, with all the others held. Each is for r²SCAN+rVV10's own states, and needn't suit a method whose value is between others. DFT's are from central differences of 0.03 Å, which soften the turning of an X–H, so that a free H₂'s or HF's reads up to about 200i cm⁻¹. "}, "known_errors": ["This sort of step missed our check against measurements. Against 2 measured activation energies of water's and methanol's sticking on Si(001), with zero-point terms added, r²SCAN+rVV10 was off by 0.45 eV on average (123% of their mean size), and too low in each. On the same structures the error was 0.27 eV (74%) in HSE06-D3(BJ), 0.33 eV (92%) in rev-vdW-DF2, 0.15 eV (40%) in RPBE. An apparent activation energy of sticking is only a rough measure of the saddle's energy from the gas. No precursor was checked. These checks, and any counts of repeated searches, are from calculations in our DFT code, another code. On our DFT code's structures for 81 cases, VASP's barriers and energies differed from that code's by a mean 0.016 eV in r²SCAN+rVV10 (1.4% of their mean size), by 0.009 eV or less in HSE06-D3(BJ) and RPBE (under 1%), and by 0.031 eV in rev-vdW-DF2 (3%). In the 38 quickest of 64 cases that were repeated whole, r²SCAN+rVV10's values differed by a median 0.013 eV (1%). But three of those searches ended with another path or site, and had values up to fourfold, or 1.5 eV, apart.", "In 97 random steps of this kind, searched with one potential, a second search with twice the tries found a path more than 0.1 eV lower, or one with no barrier, in 16, where barriers averaged 0.9 eV. Three slower ones hadn't ended, and neither search can find a mechanism that wasn't among its routes.", "In our DFT code, a finer k-mesh moved barriers and reaction energies by under 0.01 eV on average (under 1%), and by 0.17 eV at most.", "Energies are electronic ones, extrapolated to no smearing, with no zero-point, thermal or entropy terms and no spin–orbit coupling. They hold for this slab and coverage, and the slab's size wasn't varied for this case."], "reacting_bonds": {"where_the_product's_search_began": "with the molecule's Si brought to a Si atom bonded to three Si, and its Si to a Si atom bonded to three Si, across the bond between those", "bonds_to_form": ["Si73–Si50", "Si75–Si53"], "bonds_to_break": ["Si73–Si75"], "bonds_free_to_break_or_stay": ["Si50–Si53"]}, "outcome": "No path for this step was found, so the barrier is unknown. One search ended thus: “The search with the potential found no path.” The surface after the step is the product that the potential put first, relaxed by DFT. The lowest product found is another.", "values": [{"quantity": "barrier", "definition": "No path was found.", "eV": null}, {"quantity": "reaction energy", "definition": "The energy of the surface after the step less that of the reactants apart. It's negative where the step releases energy.", "eV": {"r²SCAN+rVV10": -2.91, "HSE06-D3(BJ)": -3.23, "rev-vdW-DF2": -2.77, "RPBE": -1.29}, "agreement": "The slab's 3 methods with dispersion agree on the sign, and span 0.46 eV, or 16% of r²SCAN+rVV10's value. RPBE, without dispersion, has the same sign as r²SCAN+rVV10.", "zero_point_term_to_add_eV": {"r²SCAN+rVV10": 0.04}}, {"quantity": "reaction energy to the lowest product found", "definition": "The same equation's energy, to the lowest product of a separate search over sites and conformers, which a learned potential proposed and DFT relaxed. No path to that product was calculated. This case's series take this value. Its route or site, before it relaxed: with the molecule's Si brought to a Si atom bonded to three Si, and its Si to a Si atom bonded to three Si, across the bond between those. In it Si49 is bonded to Si73, Si48, Si41 and Si52; Si52 is bonded to Si75, Si43, Si44 and Si49; Si73 is bonded to Cl80, Cl78, Cl79 and Si49; Si75 is bonded to Cl76, Cl77, Cl74 and Si52.", "eV": {"r²SCAN+rVV10": -2.98, "HSE06-D3(BJ)": -3.33, "rev-vdW-DF2": -2.85, "RPBE": -1.39}, "agreement": "The slab's 3 methods with dispersion agree on the sign, and span 0.48 eV, or 16% of r²SCAN+rVV10's value. RPBE, without dispersion, has the same sign as r²SCAN+rVV10."}], "notes": ["HSE06-D3(BJ)'s exact exchange is on VASP's coarser grid (PRECFOCK = Fast). "], "states": {"about": "All of these are r²SCAN+rVV10's, unless a key names another method. An atom's number is its place in the cell, and a bonded neighbour is any atom within about 1.3 times the sum of the covalent radii, which at a saddle can be a mere contact. Energies count from the surface before the step, with any arriving gas far away. A slab's gap and edges are those of the whole thin slab at its k-points, surface states and underside included, so they aren't the material's own. Those points omit Γ, so they can overstate even the slab's gap, and serve only to compare states. Where a molecule has no bound empty level, its LUMO is a state of its box. The dipole is the whole cell's, and is positive where its positive end is on top. Bader's charges are left out where their basins were doubtful, and on a slab with covalent bonds between like atoms, where their signs can mislead. Hirshfeld's are on another scale, and are usually several times smaller. ", "in_order": [{"state": "the surface before the step", "is": "a minimum", "lengths_Å": {"Si50–Si53": 2.34}, "bonded_neighbours_Å": {"Si50": "Si53 2.34, Si42 2.38, Si41 2.38", "Si53": "Si44 2.33, Si45 2.33, Si50 2.34"}, "hirshfeld_charges_e": {"Si50": -0.08, "Si53": 0.1}, "gap_eV": {"r²SCAN+rVV10": 0.44, "HSE06-D3(BJ)": 0.8}, "band_edges_from_the_vacuum_eV": {"r²SCAN+rVV10": {"highest_filled": -5.35, "lowest_empty": -4.91}, "HSE06-D3(BJ)": {"highest_filled": -5.51, "lowest_empty": -4.71}}, "dipole_e_Å": -0.23}, {"state": "the arriving gas", "is": "a molecule of Si₂Cl₆", "lengths_Å": {"Si73–Si75": 2.33}, "bonded_neighbours_Å": {"Si73": "Cl80 2.03, Cl78 2.03, Cl79 2.03, Si75 2.33", "Si75": "Cl74 2.03, Cl77 2.03, Cl76 2.03, Si73 2.33"}, "hirshfeld_charges_e": {"Si73": 0.26, "Si75": 0.26}, "homo_lumo_gap_eV": {"r²SCAN+rVV10": 6.09, "HSE06-D3(BJ)": 6.83}}, {"state": "the surface after the step", "is": "a minimum", "energy_eV": -2.91, "lengths_Å": {"Si73–Si50": 2.33, "Si75–Si53": 2.34, "Si73–Si75": 4.4, "Si50–Si53": 2.4}, "bonded_neighbours_Å": {"Si50": "Si73 2.33, Si41 2.36, Si42 2.36, Si53 2.40", "Si53": "Si75 2.34, Si45 2.35, Si44 2.36, Si50 2.40", "Si73": "Cl79 2.04, Cl80 2.04, Cl78 2.05, Si50 2.33", "Si75": "Cl77 2.03, Cl76 2.05, Cl74 2.06, Si53 2.34"}, "hirshfeld_charges_e": {"Si50": 0.0, "Si53": 0.0, "Si73": 0.25, "Si75": 0.26}, "gap_eV": {"r²SCAN+rVV10": 0.65, "HSE06-D3(BJ)": 1.0}, "band_edges_from_the_vacuum_eV": {"r²SCAN+rVV10": {"highest_filled": -5.39, "lowest_empty": -4.73}, "HSE06-D3(BJ)": {"highest_filled": -5.58, "lowest_empty": -4.59}}, "dipole_e_Å": -0.35}]}, "structures": {"about": "Positions in Å of the reacting groups and the atoms that hold them, with the vacuum along +z. The slab is periodic in its plane, so two bonded atoms may be printed a cell apart. The minima and saddles are r²SCAN+rVV10's.", "the surface before the step": "Si41 4.22 6.80 13.75; Si42 6.80 9.37 13.76; Si44 6.64 4.08 13.76; Si45 9.51 6.94 13.76; Si50 5.87 7.72 15.21; Si53 7.44 6.14 14.49", "the surface after the step": "Si41 4.19 6.76 13.74; Si42 6.95 9.47 13.75; Si44 6.67 4.12 13.75; Si45 9.42 6.85 13.69; Si50 6.01 7.67 14.95; Si53 7.65 5.91 14.92; Si73 5.48 8.36 17.11; Cl74 9.34 3.31 16.65; Si75 8.49 5.16 16.97; Cl76 10.00 6.36 17.67; Cl77 7.08 4.88 18.41; Cl78 4.00 7.20 17.92; Cl79 7.10 8.37 18.35; Cl80 4.82 10.29 17.06"}, "run_times": ["search for the step's paths with the learned potential PET-MAD and D3(BJ), 2 runs (80 atoms): 8,239 to 8,828 s each on 16 vCPUs (AMD EPYC, Intel Xeon).", "first guesses at the step's saddles with the learned potential PET-MAD and D3(BJ), 2 runs (80 atoms): 249 to 290 s each on 16 vCPUs (AMD EPYC, Intel Xeon).", "searches for saddles and their ends with a learned potential, and not DFT, 4 runs (80 atoms): 3 to 760 s each on one shared H100.", "relaxations with a learned potential, and not DFT, 3 runs (80 atoms): 11 to 56 s each on one shared H100.", "checks of the proposed structures with the learned potential PET-MAD and D3(BJ), 3 runs (80 atoms): 20 to 21 s each on 8 vCPUs (AMD EPYC, Intel Xeon).", "search for the lowest product with the learned potential PET-MAD and D3(BJ) (80 atoms): 406 s on 16 vCPUs (AMD EPYC).", "r²SCAN+rVV10 relaxation in VASP, with the learned potential PET-MAD choosing the steps, 5 runs (72 to 80 atoms): 356 to 1,922 s each on 32 vCPUs (AMD EPYC, Intel Xeon).", "r²SCAN+rVV10 single point in VASP, after a rough start in RPBE, 5 runs (72 to 80 atoms): 726 to 1,264 s each on 32 vCPUs (AMD EPYC, Intel Xeon).", "r²SCAN+rVV10 relaxation of a molecule in VASP, with the learned potential PET-MAD choosing the steps (8 atoms): 668 s on 8 vCPUs (AMD EPYC).", "r²SCAN+rVV10 single point of a molecule in VASP, after a rough start in RPBE (8 atoms): 175 s on 8 vCPUs (AMD EPYC).", "rev-vdW-DF2 single point in VASP, after a rough start in RPBE, 3 runs (72 to 80 atoms): 459 to 1,216 s each on 16 vCPUs (AMD EPYC, Intel Xeon).", "RPBE single point in VASP, after a rough start in RPBE, 3 runs (72 to 80 atoms): 311 to 470 s each on 16 vCPUs (AMD EPYC, Intel Xeon).", "HSE06-D3(BJ) single point in VASP, after a rough start in RPBE, 3 runs (72 to 80 atoms): 562 to 1,429 s each on 32 vCPUs (AMD EPYC, Intel Xeon).", "rev-vdW-DF2 single point of a molecule in VASP, after a rough start in RPBE (8 atoms): 82 s on 8 vCPUs (AMD EPYC).", "RPBE single point of a molecule in VASP, after a rough start in RPBE (8 atoms): 45 s on 8 vCPUs (AMD EPYC).", "HSE06-D3(BJ) single point of a molecule in VASP, after a rough start in RPBE (8 atoms): 70 s on 8 vCPUs (AMD EPYC).", "r²SCAN+rVV10 force constants by finite differences in VASP, 2 runs (72 to 80 atoms): 2,422 to 7,652 s each on 32 vCPUs (AMD EPYC).", "r²SCAN+rVV10 force constants by finite differences in VASP (8 atoms): 2,089 s on 8 vCPUs (AMD EPYC)."]}